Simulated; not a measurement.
{"material": "amorphous TiO₂ on 3C-SiC", "family": "amorphous insulators on silicon, germanium and other cubic channels", "design": {"channel": "3C-SiC", "host": "Ti", "guest": null, "share": 0.4, "nitrogen": 0}, "what": "one periodic stack of amorphous TiO₂ and 3C-SiC(001), with two interfaces", "formula": "Ti28C60O76Si70", "method": "A stack is periodic, with two abrupt interfaces on 3C-SiC(001), and has no native oxide, interlayer, hydrogen or fixed charge. Both of the channel's faces end in Si. The insulator has just enough extra anions to take the electrons of the faces' cut bonds. The insulator was melted and quenched between the faces by the learned potential PET-MAD, with every mass set to 25 u, under restraints that keep the channel whole, its back bonds free of anions, the anions apart and the film unpolarised. Then r²SCAN relaxed it for up to about eight steps at one k-point, with the channel's inner planes held, and lined up the two sides by the potentials at their atoms. The insulator's edges are medians over 6 cells of the glass alone, which PET-MAD quenched and r²SCAN relaxed. They are from PBE0 with 1/ε∞ of exact exchange, in one snapshot of PET-MAD's zero-point and 300 K vibrations. The channel's edges are HSE06's at r²SCAN's lattice, with the valence edge raised as spin–orbit coupling raises r²SCAN's. The code is our DFT code, but for the channel's lattice and spin–orbit shift and the glass's ε∞, which are VASP's.", "check_against_measurements": {"summary": "This method failed its check, against internal photoemission from one group on 12 channels and photoemission from seven groups on silicon. Between channels, a change in the insulator's conduction edge over the channel's valence edge was 0.68 eV off (root mean square), where 0.5 was allowed and predicting no change gives 0.70. A change of insulator was 0.69 eV off for electrons, against 0.64, and 0.87 for holes, against 0.92. Without silica, both were about twice as far off as predicting no change. Against internal photoemission, the conduction edges of insulators other than silica lay 0.5 eV too low on silicon, on average, and 0.5 eV too high on germanium. Barriers for holes were 0.7 eV too high on average, and Al₂O₃'s and HfO₂'s on silicon 0.9 to 2.3 eV too high. Nine of the alloy channels weren't compared, SiGe among them. The channel's gap, which the barrier for electrons subtracts, is unchecked, as are the density, the permittivity and the bonds.", "properties": {}}, "caveats": ["The potential feels no long-range field, and it sets where the ions near the interface end up, and so the interface's dipole. Melting eight pairs again in r²SCAN moved their mean barriers by up to 0.7 eV, and the standard errors leave that out.", "A stack has a gap if r²SCAN gives it over 0.3 eV at its one k-point. The others are averaged in, and the mean is unsound if they are the majority.", "By our own rule, a cell is partly crystallised if its cations' strongest Bragg peak is over half a perfect crystal's. Glassy ones have 0.15 to 0.4 of it, and some lie between.", "The hybrid's gaps of these glasses can miss those of real films by about 2 eV either way. Silica's is 9.9 eV against a measured 8.9 (Afanas'ev and Stesmans, 2000)."], "this_stack": {"electron_barrier_ev": 0.562, "hole_barrier_ev": 1.877, "r2scan_gap_at_one_k_point_ev": 1.694}, "mean_of_all_stacks": {"electron_barrier_ev": 0.637, "hole_barrier_ev": 1.802, "percent_with_a_gap": 90.0}, "partly_crystallised": false, "strongest_bragg_peak_of_the_cations": 0.328, "mean_atom_of_the_channel_faces": {"bonds_to_insulator_anions": 2.0, "bonds_to_insulator_cations": 0.0, "bonds_along_the_face": 0.0, "share_with_under_four_bonds": 0.0}, "largest_force_left_ev_angstrom": 0.493, "quench_ps": 14.1, "structure_from_learned_potential": {"lattice_angstrom": [[8.708, 4.354, 0.0], [-4.354, 8.708, 0.0], [0.0, 0.0, 31.658]], "sites_fractional": [["Si", 0.0016, 0.0025, 0.4114], ["Si", 0.2995, 0.1006, 0.4111], ["Si", 0.1896, 0.3987, 0.4118], ["Si", 0.4773, 0.4928, 0.4097], ["Si", 0.4162, 0.8047, 0.4096], ["Si", 0.706, 0.9018, 0.4105], ["Si", 0.597, 0.1994, 0.4113], ["Si", 0.8937, 0.3003, 0.4123], ["Si", 0.7588, 0.599, 0.4159], ["Si", 0.1264, 0.7158, 0.419], ["C", 0.2463, 0.2506, 0.3781], ["C", 0.3537, 0.9525, 0.3774], ["C", 0.4489, 0.6491, 0.3765], ["C", 0.5436, 0.3473, 0.3774], ["C", 0.6506, 0.051, 0.3777], ["C", 0.747, 0.7479, 0.3779], ["C", 0.8418, 0.4561, 0.3817], ["C", 0.9484, 0.1524, 0.3782], ["C", 0.0543, 0.8491, 0.38], ["C", 0.1457, 0.5567, 0.3814], ["Si", 0.0982, 0.2002, 0.3436], ["Si", 0.2013, 0.9, 0.3439], ["Si", 0.296, 0.6011, 0.3439], ["Si", 0.3962, 0.2984, 0.3431], ["Si", 0.5016, 0.0014, 0.3431], ["Si", 0.5993, 0.6992, 0.3427], ["Si", 0.6965, 0.4005, 0.3442], ["Si", 0.8001, 0.1005, 0.3435], ["Si", 0.9022, 0.7969, 0.345], ["Si", 0.9959, 0.505, 0.3461], ["C", 0.15, 0.05, 0.3094], ["C", 0.45, 0.15, 0.3094], ["C", 0.35, 0.45, 0.3094], ["C", 0.65, 0.55, 0.3094], ["C", 0.55, 0.85, 0.3094], ["C", 0.85, 0.95, 0.3094], ["C", 0.75, 0.25, 0.3094], ["C", 0.05, 0.35, 0.3094], ["C", 0.95, 0.65, 0.3094], ["C", 0.25, 0.75, 0.3094], ["Si", 0.0, 0.0, 0.2751], ["Si", 0.3, 0.1, 0.2751], ["Si", 0.2, 0.4, 0.2751], ["Si", 0.5, 0.5, 0.2751], ["Si", 0.4, 0.8, 0.2751], ["Si", 0.7, 0.9, 0.2751], ["Si", 0.6, 0.2, 0.2751], ["Si", 0.9, 0.3, 0.2751], ["Si", 0.8, 0.6, 0.2751], ["Si", 0.1, 0.7, 0.2751], ["C", 0.25, 0.25, 0.2407], ["C", 0.35, 0.95, 0.2407], ["C", 0.45, 0.65, 0.2407], ["C", 0.55, 0.35, 0.2407], ["C", 0.65, 0.05, 0.2407], ["C", 0.75, 0.75, 0.2407], ["C", 0.85, 0.45, 0.2407], ["C", 0.95, 0.15, 0.2407], ["C", 0.05, 0.85, 0.2407], ["C", 0.15, 0.55, 0.2407], ["Si", 0.1, 0.2, 0.2063], ["Si", 0.2, 0.9, 0.2063], ["Si", 0.3, 0.6, 0.2063], ["Si", 0.4, 0.3, 0.2063], ["Si", 0.5, 1.0, 0.2063], ["Si", 0.6, 0.7, 0.2063], ["Si", 0.7, 0.4, 0.2063], ["Si", 0.8, 0.1, 0.2063], ["Si", 0.9, 0.8, 0.2063], ["Si", 1.0, 0.5, 0.2063], ["C", 0.15, 0.05, 0.1719], ["C", 0.45, 0.15, 0.1719], ["C", 0.35, 0.45, 0.1719], ["C", 0.65, 0.55, 0.1719], ["C", 0.55, 0.85, 0.1719], ["C", 0.85, 0.95, 0.1719], ["C", 0.75, 0.25, 0.1719], ["C", 0.05, 0.35, 0.1719], ["C", 0.95, 0.65, 0.1719], ["C", 0.25, 0.75, 0.1719], ["Si", 0.0, 0.0, 0.1375], ["Si", 0.3, 0.1, 0.1375], ["Si", 0.2, 0.4, 0.1375], ["Si", 0.5, 0.5, 0.1375], ["Si", 0.4, 0.8, 0.1375], ["Si", 0.7, 0.9, 0.1375], ["Si", 0.6, 0.2, 0.1375], ["Si", 0.9, 0.3, 0.1375], ["Si", 0.8, 0.6, 0.1375], ["Si", 0.1, 0.7, 0.1375], ["C", 0.25, 0.25, 0.1032], ["C", 0.35, 0.95, 0.1032], ["C", 0.45, 0.65, 0.1032], ["C", 0.55, 0.35, 0.1032], ["C", 0.65, 0.05, 0.1032], ["C", 0.75, 0.75, 0.1032], ["C", 0.85, 0.45, 0.1032], ["C", 0.95, 0.15, 0.1032], ["C", 0.05, 0.85, 0.1032], ["C", 0.15, 0.55, 0.1032], ["Si", 0.0992, 0.2045, 0.0701], ["Si", 0.1989, 0.9014, 0.0696], ["Si", 0.3002, 0.5995, 0.0658], ["Si", 0.4017, 0.2991, 0.0689], ["Si", 0.5016, 0.9949, 0.0695], ["Si", 0.5965, 0.6953, 0.0665], ["Si", 0.6986, 0.3999, 0.0679], ["Si", 0.7994, 0.1004, 0.0704], ["Si", 0.8999, 0.8011, 0.0687], ["Si", 0.0033, 0.5038, 0.0673], ["C", 0.1472, 0.0551, 0.0376], ["C", 0.4543, 0.1448, 0.037], ["C", 0.3527, 0.4432, 0.0313], ["C", 0.6452, 0.5462, 0.0295], ["C", 0.5484, 0.8458, 0.0324], ["C", 0.8459, 0.9528, 0.0361], ["C", 0.7533, 0.2471, 0.036], ["C", 0.0528, 0.3522, 0.034], ["C", 0.9531, 0.6556, 0.0314], ["C", 0.2476, 0.7571, 0.0329], ["Si", 0.9922, 0.0231, 0.0044], ["Si", 0.3006, 0.0986, 0.0053], ["Si", 0.2065, 0.3751, 0.9976], ["Si", 0.5022, 0.4586, 0.9914], ["Si", 0.3904, 0.8197, 0.9966], ["Si", 0.7028, 0.8952, 0.0008], ["Si", 0.6086, 0.1793, 0.0034], ["Si", 0.8992, 0.3059, 0.0019], ["Si", 0.8025, 0.5973, 0.9993], ["Si", 0.0935, 0.7419, 0.9964], ["O", 0.8685, 0.344, 0.6403], ["O", 0.1418, 0.6989, 0.9505], ["O", 0.624, 0.8126, 0.6151], ["Ti", 0.0224, 0.7954, 0.5178], ["O", 0.8674, 0.5671, 0.7332], ["O", 0.0134, 0.7462, 0.5794], ["O", 0.834, 0.9876, 0.6036], ["O", 0.344, 0.9688, 0.9772], ["O", 0.3846, 0.8832, 0.5848], ["O", 0.057, 0.7464, 0.7289], ["O", 0.4147, 0.8411, 0.678], ["Ti", 0.7224, 0.4203, 0.732], ["O", 0.5069, 0.6989, 0.5171], ["O", 0.5122, 0.0754, 0.7257], ["Ti", 0.0061, 0.3603, 0.6812], ["O", 0.8843, 0.3033, 0.7243], ["Ti", 0.5445, 0.6554, 0.7464], ["Ti", 0.8788, 0.1345, 0.7603], ["O", 0.6904, 0.2392, 0.7687], ["O", 0.2045, 0.8209, 0.5195], ["O", 0.8696, 0.982, 0.7284], ["O", 0.2168, 0.5942, 0.8754], ["Ti", 0.9727, 0.9523, 0.8452], ["O", 0.1523, 0.9566, 0.8231], ["O", 0.916, 0.941, 0.8999], ["Ti", 0.2805, 0.793, 0.815], ["O", 0.9299, 0.768, 0.8423], ["O", 0.9228, 0.6002, 0.9001], ["O", 0.6303, 0.555, 0.696], ["Ti", 0.5476, 0.8316, 0.8423], ["O", 0.4257, 0.5118, 0.6412], ["O", 0.7449, 0.2489, 0.4355], ["Ti", 0.863, 0.7889, 0.7163], ["O", 0.6163, 0.5034, 0.7718], ["O", 0.6556, 0.0388, 0.9765], ["Ti", 0.6868, 0.6498, 0.5077], ["O", 0.1307, 0.5039, 0.65], ["O", 0.6114, 0.5364, 0.4375], ["Ti", 0.175, 0.0519, 0.6494], ["O", 0.2819, 0.7582, 0.4363], ["Ti", 0.0393, 0.597, 0.8525], ["O", 0.9828, 0.4845, 0.8112], ["O", 0.8517, 0.9542, 0.4341], ["O", 0.8431, 0.2273, 0.5687], ["O", 0.0884, 0.2091, 0.6707], ["O", 0.7432, 0.5733, 0.6087], ["Ti", 0.8412, 0.7657, 0.9015], ["O", 0.6338, 0.3333, 0.5995], ["O", 0.6815, 0.7742, 0.7407], ["O", 0.4697, 0.7157, 0.8016], ["O", 0.3587, 0.1691, 0.7907], ["O", 0.9958, 0.4732, 0.5676], ["Ti", 0.7393, 0.2037, 0.6241], ["O", 0.7606, 0.7512, 0.9717], ["O", 0.0446, 0.7119, 0.4632], ["Ti", 0.4818, 0.1852, 0.6822], ["O", 0.3691, 0.3244, 0.7009], ["O", 0.0428, 0.3487, 0.4361], ["O", 0.1065, 0.0834, 0.5956], ["O", 0.0629, 0.1637, 0.7698], ["Ti", 0.4808, 0.9233, 0.6323], ["Ti", 0.3529, 0.7511, 0.5464], ["Ti", 0.0398, 0.5679, 0.7595], ["O", 0.6375, 0.3098, 0.6788], ["O", 0.1745, 0.458, 0.9558], ["O", 0.7914, 0.7556, 0.5413], ["O", 0.9467, 0.162, 0.9775], ["O", 0.5884, 0.9892, 0.8142], ["Ti", 0.5403, 0.1277, 0.7801], ["O", 0.1486, 0.6692, 0.8021], ["Ti", 0.6044, 0.4811, 0.6428], ["Ti", 0.2408, 0.8287, 0.7058], ["O", 0.1576, 0.863, 0.6547], ["O", 0.2094, 0.0203, 0.7127], ["Ti", 0.2161, 0.0639, 0.7723], ["O", 0.9696, 0.9708, 0.5179], ["O", 0.5599, 0.8526, 0.4349], ["O", 0.8508, 0.4495, 0.9766], ["O", 0.305, 0.8782, 0.7649], ["Ti", 0.1049, 0.5894, 0.5965], ["Ti", 0.2965, 0.4879, 0.6867], ["O", 0.3365, 0.4461, 0.436], ["O", 0.1307, 0.449, 0.726], ["Ti", 0.8143, 0.429, 0.5734], ["O", 0.4425, 0.4925, 0.9453], ["O", 0.1508, 0.0514, 0.4348], ["O", 0.6706, 0.7681, 0.8814], ["O", 0.0312, 0.8884, 0.9782], ["O", 0.2681, 0.6038, 0.5716], ["O", 0.8585, 0.7715, 0.6613], ["O", 0.349, 0.6316, 0.7203], ["O", 0.5704, 0.3114, 0.9758], ["O", 0.256, 0.2283, 0.9773], ["Ti", 0.9499, 0.0694, 0.5673], ["Ti", 0.284, 0.5932, 0.93], ["O", 0.4484, 0.1498, 0.4351], ["O", 0.8643, 0.0588, 0.8147], ["O", 0.6071, 0.0788, 0.6428], ["O", 0.3575, 0.096, 0.6436], ["O", 0.4091, 0.7288, 0.9559], ["Ti", 0.7972, 0.7845, 0.6047], ["O", 0.7309, 0.4766, 0.5255], ["O", 0.3805, 0.8562, 0.8622], ["O", 0.7996, 0.6695, 0.4602]]}, "structure_after_r2scan": {"lattice_angstrom": [[8.708, 4.354, 0.0], [-4.354, 8.708, 0.0], [0.0, 0.0, 31.658]], "sites_fractional": [["Si", 0.0032, 0.0007, 0.4118], ["Si", 0.3015, 0.1002, 0.4111], ["Si", 0.192, 0.3982, 0.4114], ["Si", 0.4804, 0.4933, 0.4093], ["Si", 0.4189, 0.8053, 0.4088], ["Si", 0.7069, 0.9013, 0.4107], ["Si", 0.598, 0.1993, 0.4111], ["Si", 0.8953, 0.2996, 0.4118], ["Si", 0.7632, 0.5934, 0.4134], ["Si", 0.1322, 0.7096, 0.4174], ["C", 0.2475, 0.2498, 0.3781], ["C", 0.355, 0.9528, 0.3772], ["C", 0.4506, 0.6492, 0.3762], ["C", 0.5446, 0.3469, 0.3772], ["C", 0.6517, 0.0505, 0.3778], ["C", 0.7483, 0.7472, 0.3781], ["C", 0.8436, 0.4531, 0.3802], ["C", 0.9496, 0.1504, 0.3784], ["C", 0.0549, 0.8466, 0.3808], ["C", 0.148, 0.5546, 0.3804], ["Si", 0.0989, 0.1998, 0.3437], ["Si", 0.202, 0.8997, 0.3442], ["Si", 0.2979, 0.601, 0.3436], ["Si", 0.397, 0.2982, 0.3432], ["Si", 0.5023, 0.0017, 0.3431], ["Si", 0.6002, 0.6992, 0.3427], ["Si", 0.6968, 0.3995, 0.3438], ["Si", 0.8008, 0.1002, 0.3437], ["Si", 0.9026, 0.7968, 0.3451], ["Si", 0.9972, 0.5037, 0.3454], ["C", 0.15, 0.05, 0.3094], ["C", 0.45, 0.15, 0.3094], ["C", 0.35, 0.45, 0.3094], ["C", 0.65, 0.55, 0.3094], ["C", 0.55, 0.85, 0.3094], ["C", 0.85, 0.95, 0.3094], ["C", 0.75, 0.25, 0.3094], ["C", 0.05, 0.35, 0.3094], ["C", 0.95, 0.65, 0.3094], ["C", 0.25, 0.75, 0.3094], ["Si", 0.0, 0.0, 0.2751], ["Si", 0.3, 0.1, 0.2751], ["Si", 0.2, 0.4, 0.2751], ["Si", 0.5, 0.5, 0.2751], ["Si", 0.4, 0.8, 0.2751], ["Si", 0.7, 0.9, 0.2751], ["Si", 0.6, 0.2, 0.2751], ["Si", 0.9, 0.3, 0.2751], ["Si", 0.8, 0.6, 0.2751], ["Si", 0.1, 0.7, 0.2751], ["C", 0.25, 0.25, 0.2407], ["C", 0.35, 0.95, 0.2407], ["C", 0.45, 0.65, 0.2407], ["C", 0.55, 0.35, 0.2407], ["C", 0.65, 0.05, 0.2407], ["C", 0.75, 0.75, 0.2407], ["C", 0.85, 0.45, 0.2407], ["C", 0.95, 0.15, 0.2407], ["C", 0.05, 0.85, 0.2407], ["C", 0.15, 0.55, 0.2407], ["Si", 0.1, 0.2, 0.2063], ["Si", 0.2, 0.9, 0.2063], ["Si", 0.3, 0.6, 0.2063], ["Si", 0.4, 0.3, 0.2063], ["Si", 0.5, 1.0, 0.2063], ["Si", 0.6, 0.7, 0.2063], ["Si", 0.7, 0.4, 0.2063], ["Si", 0.8, 0.1, 0.2063], ["Si", 0.9, 0.8, 0.2063], ["Si", 1.0, 0.5, 0.2063], ["C", 0.15, 0.05, 0.1719], ["C", 0.45, 0.15, 0.1719], ["C", 0.35, 0.45, 0.1719], ["C", 0.65, 0.55, 0.1719], ["C", 0.55, 0.85, 0.1719], ["C", 0.85, 0.95, 0.1719], ["C", 0.75, 0.25, 0.1719], ["C", 0.05, 0.35, 0.1719], ["C", 0.95, 0.65, 0.1719], ["C", 0.25, 0.75, 0.1719], ["Si", 0.0, 0.0, 0.1375], ["Si", 0.3, 0.1, 0.1375], ["Si", 0.2, 0.4, 0.1375], ["Si", 0.5, 0.5, 0.1375], ["Si", 0.4, 0.8, 0.1375], ["Si", 0.7, 0.9, 0.1375], ["Si", 0.6, 0.2, 0.1375], ["Si", 0.9, 0.3, 0.1375], ["Si", 0.8, 0.6, 0.1375], ["Si", 0.1, 0.7, 0.1375], ["C", 0.25, 0.25, 0.1032], ["C", 0.35, 0.95, 0.1032], ["C", 0.45, 0.65, 0.1032], ["C", 0.55, 0.35, 0.1032], ["C", 0.65, 0.05, 0.1032], ["C", 0.75, 0.75, 0.1032], ["C", 0.85, 0.45, 0.1032], ["C", 0.95, 0.15, 0.1032], ["C", 0.05, 0.85, 0.1032], ["C", 0.15, 0.55, 0.1032], ["Si", 0.0989, 0.2052, 0.0703], ["Si", 0.1972, 0.9011, 0.069], ["Si", 0.2994, 0.6002, 0.066], ["Si", 0.402, 0.2996, 0.0695], ["Si", 0.5004, 0.996, 0.0694], ["Si", 0.5957, 0.696, 0.0669], ["Si", 0.6985, 0.3994, 0.0684], ["Si", 0.7992, 0.1012, 0.0702], ["Si", 0.8997, 0.8021, 0.0688], ["Si", 0.0024, 0.5048, 0.0677], ["C", 0.147, 0.0567, 0.0379], ["C", 0.4537, 0.1472, 0.0375], ["C", 0.3534, 0.4442, 0.0326], ["C", 0.6438, 0.545, 0.0312], ["C", 0.5446, 0.8453, 0.032], ["C", 0.8456, 0.9539, 0.0362], ["C", 0.7523, 0.2483, 0.0359], ["C", 0.052, 0.3538, 0.0342], ["C", 0.9509, 0.6561, 0.0323], ["C", 0.2423, 0.7547, 0.031], ["Si", 0.9922, 0.0248, 0.0049], ["Si", 0.2994, 0.104, 0.0062], ["Si", 0.2076, 0.3782, 0.9999], ["Si", 0.5046, 0.4618, 0.9944], ["Si", 0.3837, 0.8259, 0.9971], ["Si", 0.7014, 0.8955, 0.0015], ["Si", 0.6068, 0.1814, 0.0035], ["Si", 0.8983, 0.3077, 0.0021], ["Si", 0.7986, 0.5993, 0.0013], ["Si", 0.0826, 0.7388, 0.9946], ["O", 0.9489, 0.2784, 0.639], ["O", 0.0905, 0.6862, 0.9454], ["O", 0.7017, 0.7609, 0.6109], ["Ti", 0.0778, 0.7461, 0.519], ["O", 0.9427, 0.5119, 0.7279], ["O", 0.0819, 0.679, 0.5825], ["O", 0.9211, 0.9325, 0.6036], ["O", 0.3461, 0.977, 0.978], ["O", 0.438, 0.8145, 0.5898], ["O", 0.1298, 0.6906, 0.7273], ["O", 0.4998, 0.7827, 0.6789], ["Ti", 0.8021, 0.3631, 0.7307], ["O", 0.5728, 0.6595, 0.5209], ["O", 0.5971, 0.015, 0.724], ["Ti", 0.0868, 0.2941, 0.6788], ["O", 0.9663, 0.2483, 0.7237], ["Ti", 0.6203, 0.5941, 0.747], ["Ti", 0.9624, 0.0795, 0.7587], ["O", 0.7692, 0.1833, 0.7663], ["O", 0.2647, 0.7566, 0.5202], ["O", 0.9468, 0.9222, 0.7292], ["O", 0.2655, 0.6034, 0.8725], ["Ti", 0.0494, 0.9056, 0.8409], ["O", 0.2339, 0.8929, 0.8238], ["O", 0.9958, 0.8965, 0.8939], ["Ti", 0.3531, 0.7234, 0.8199], ["O", 0.0012, 0.72, 0.8368], ["O", 0.9827, 0.5318, 0.8884], ["O", 0.7, 0.4941, 0.6961], ["Ti", 0.63, 0.7688, 0.842], ["O", 0.5025, 0.467, 0.6383], ["O", 0.7462, 0.2491, 0.4351], ["Ti", 0.938, 0.7301, 0.7164], ["O", 0.6993, 0.446, 0.7717], ["O", 0.6541, 0.0401, 0.9773], ["Ti", 0.749, 0.611, 0.5089], ["O", 0.2084, 0.4331, 0.6457], ["O", 0.6172, 0.5357, 0.436], ["Ti", 0.2563, 0.9894, 0.6482], ["O", 0.2841, 0.7598, 0.4349], ["Ti", 0.0948, 0.5467, 0.8439], ["O", 0.0418, 0.4292, 0.8031], ["O", 0.8533, 0.9507, 0.4348], ["O", 0.9057, 0.1715, 0.5668], ["O", 0.1619, 0.1363, 0.6724], ["O", 0.819, 0.5168, 0.6074], ["Ti", 0.9328, 0.7135, 0.8986], ["O", 0.7054, 0.2834, 0.5987], ["O", 0.758, 0.7115, 0.7426], ["O", 0.5417, 0.6492, 0.8036], ["O", 0.4462, 0.1038, 0.7898], ["O", 0.0592, 0.4065, 0.5629], ["Ti", 0.8135, 0.1494, 0.6223], ["O", 0.7556, 0.7495, 0.976], ["O", 0.0671, 0.6846, 0.4644], ["Ti", 0.5646, 0.1254, 0.6808], ["O", 0.4501, 0.2678, 0.697], ["O", 0.0443, 0.3495, 0.4355], ["O", 0.1892, 0.0324, 0.5948], ["O", 0.1477, 0.0961, 0.7694], ["Ti", 0.5565, 0.8615, 0.6314], ["Ti", 0.4105, 0.6912, 0.548], ["Ti", 0.119, 0.509, 0.7543], ["O", 0.719, 0.2518, 0.6772], ["O", 0.1863, 0.4682, 0.9585], ["O", 0.8727, 0.7074, 0.5402], ["O", 0.9461, 0.1636, 0.9779], ["O", 0.6729, 0.9204, 0.8111], ["Ti", 0.6265, 0.0645, 0.7787], ["O", 0.2284, 0.5989, 0.7965], ["Ti", 0.6794, 0.4284, 0.6412], ["Ti", 0.3258, 0.7709, 0.7068], ["O", 0.2338, 0.8056, 0.6564], ["O", 0.3059, 0.9623, 0.7128], ["Ti", 0.3033, 0.9971, 0.7723], ["O", 0.0414, 0.9262, 0.519], ["O", 0.5611, 0.8519, 0.4349], ["O", 0.8494, 0.453, 0.9775], ["O", 0.3763, 0.8087, 0.7667], ["Ti", 0.1715, 0.5164, 0.5928], ["Ti", 0.3753, 0.4304, 0.6834], ["O", 0.3388, 0.4469, 0.4354], ["O", 0.2107, 0.3879, 0.7217], ["Ti", 0.8745, 0.3742, 0.5688], ["O", 0.4531, 0.5187, 0.9493], ["O", 0.1531, 0.051, 0.435], ["O", 0.7543, 0.7201, 0.8836], ["O", 0.0355, 0.8923, 0.9785], ["O", 0.3347, 0.5317, 0.568], ["O", 0.9272, 0.7179, 0.6613], ["O", 0.4258, 0.5706, 0.7188], ["O", 0.5645, 0.3143, 0.9761], ["O", 0.2536, 0.233, 0.9781], ["Ti", 0.0296, 0.0244, 0.5673], ["Ti", 0.2888, 0.5987, 0.9313], ["O", 0.4498, 0.1497, 0.4351], ["O", 0.9365, 0.0179, 0.8135], ["O", 0.6859, 0.0216, 0.6404], ["O", 0.4393, 0.036, 0.6426], ["O", 0.3712, 0.7505, 0.9521], ["Ti", 0.8799, 0.7338, 0.6046], ["O", 0.7913, 0.432, 0.5221], ["O", 0.4669, 0.803, 0.8622], ["O", 0.8257, 0.6443, 0.4578]]}, "definitions": "The barrier for holes is the channel's valence edge less the insulator's, and that for electrons is the insulator's conduction edge less the channel's. By our own rule, the glass's valence edge passes over one filled level for every 20 anions, which in oxides usually puts it 0.2 to 0.7 eV under the highest, and with nitrogen can put it further. Its conduction edge passes over up to as many empty levels that are spread over fewer than ten atoms.", "run_times": ["r²SCAN and HSE06 on the channel's crystal in our DFT code (8 atoms): 9 s on 16 vCPUs (AMD EPYC).", "melt, quench and vibrations of the glass with PET-MAD, 6 runs (105 atoms): 1,273 to 3,228 s each on 4 vCPUs (AMD EPYC, Intel Xeon).", "r²SCAN relaxation of the glass in our DFT code, 6 runs (105 atoms): 143 to 1,404 s each on 16 vCPUs (AMD EPYC, Intel Xeon).", "levels of the glass in our DFT code, once with HSE06 and twice with dielectric-dependent PBE0, 6 runs (105 atoms): 282 to 732 s each on 16 vCPUs (AMD EPYC).", "melt and quench of the insulator on the channel with PET-MAD, 10 runs (234 atoms): 1,028 to 2,105 s each on 16 vCPUs (AMD EPYC, Intel Xeon).", "r²SCAN relaxation of the stack in our DFT code, 10 runs (234 atoms): 140 to 451 s each on 16 vCPUs (Intel Xeon)."]}